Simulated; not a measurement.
{"formula": "NiInCr4S8", "space_group": "F-43m", "property": "electric field gradients and quadrupole couplings", "method": {"name": "r²SCAN", "program": "our DFT code", "known_error": "In our tests on 74 crystals, none a known magnet or with a U, 83 quadrupole couplings lay typically 10% from the measured ones, but small ones can be far off, and in four salts with nearly degenerate d orbitals Fe's Mössbauer splittings were mostly 1.6 to 3 times too large."}, "notes": ["The gradients are for atoms at rest. Vzz is the tensor's principal value of largest size. A coupling is the size of eQVzz/h, for the isotope's tabulated quadrupole moment Q (Stone, IAEA, INDC(NDS)-0833, 2021). A site's number counts its element's sites in the structure's order.", "Spin–orbit coupling is left out, which can move the gradients at and beside In. In our tests it moved some heavy elements' by next to nothing, and Bi's in Bi₂Se₃ by over half.", "The gradient at Ni is less sure than the known error says. In our repeats of gradients over 0.3 × 10²¹ V/m² that passed our other checks, our DFT code's and VASP's sizes differed by over a quarter at 17 of 48 sites of Ni and 12 of 44 of Ir, against 4% of all others.", "The gradients are those of the magnetic state, whose order, uneven filling of the orbitals or slight distortion can give a site a gradient or an asymmetry that the structure's symmetry forbids. Where it makes a site's atoms differ, the largest is given. An NQR line leaves out the hyperfine field of that order, which would split it.", "The remaining notes are on the crystal's structure and ground state.", "r²SCAN's large moments can open a gap in a chalcogenide or pnictide of Fe, Co or Ni that is really a metal, as FeSe is, though a real gap may also be over twice as wide.", "r²SCAN can choose the wrong magnetic order, or give one to a crystal that really has none."], "caution": "The crystal's structure or ground state is in some doubt; see the notes after the results.", "structure": {"cell": {"a": 10.04}, "sites": [["Ni", "4a", 0, 0, 0], ["In", "4c", 0.25, 0.25, 0.25], ["Cr", "16e", 0.6307, 0.6307, 0.6307], ["S", "16e", 0.3898, 0.3898, 0.3898], ["S", "16e", 0.8694, 0.8694, 0.8694]], "relaxed_in": "r²SCAN", "starting_structure": "a calculated one, made by putting other elements into a structure from the Materials Project or the Crystallography Open Database and relaxing it with the learned potential PET-OMat"}, "values": {"sites": {"Ni": {"Vzz_1e21_V_per_m2": -16.8, "asymmetry": 0.0, "isotope": "61Ni", "quadrupole_coupling_size_MHz": 65.9, "highest_NQR_line_MHz": 32.9}, "In": {"Vzz_1e21_V_per_m2": 2.32, "asymmetry": 0.0, "isotope": "115In", "quadrupole_coupling_size_MHz": 43.3, "highest_NQR_line_MHz": 7.21}, "Cr": {"Vzz_1e21_V_per_m2": -0.56, "asymmetry": 0.43, "isotope": "53Cr", "quadrupole_coupling_size_MHz": 2.03, "highest_NQR_line_MHz": 1.04}, "S1": {"Vzz_1e21_V_per_m2": 6.03, "asymmetry": 0.05, "Vzz_axis": "along ⟨111⟩ (towards a neighbouring In)", "isotope": "33S", "quadrupole_coupling_size_MHz": 10.1, "highest_NQR_line_MHz": 5.06}, "S2": {"Vzz_1e21_V_per_m2": 1.89, "asymmetry": 0.1, "Vzz_axis": "at 12° to its shortest bond (to Ni)", "isotope": "33S", "quadrupole_coupling_size_MHz": 3.18, "highest_NQR_line_MHz": 1.59}}}, "ground_state": {"method": "r²SCAN", "program": "our DFT code", "energy_above_hull_meV_per_atom": 0, "magnetic_order": "antiferromagnetic"}, "notes_on_the_results": {"notes": ["By Löwdin's projections, S1's p orbital along the axis of Vzz holds 1.46 electrons, and the two across it 1.62 each on average; S2's p orbital along the axis of Vzz holds 1.58 electrons, and the two across it 1.59 each on average. These counts move charge from anions to cations, so they compare only between sites with like neighbours, and to about 0.03 electron. In our tests an imbalance of under 0.2 electron followed the gradient poorly.", "The remaining notes are on the crystal's structure and ground state.", "In its magnetic order, a distortion strains the crystal by up to 2.1% and shifts atoms by up to 0.08 Å, which is averaged out in the structure that is given."]}, "run_times": {"this_property": ["Our DFT code, r²SCAN single point with electric field gradients (28 atoms, 72 k-points, spin-polarised): 41 s on 16 vCPUs (AMD EPYC).", "Our DFT code, r²SCAN single point (28 atoms, 72 k-points, spin-polarised): 36 s on 16 vCPUs (AMD EPYC).", "Together these used 21 vCPU-minutes."]}}